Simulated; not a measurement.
{"formula": "Na2Tl2Se3", "space_group": "C2/m", "property": "spin–orbit splittings at the band edges", "method": {"name": "r²SCAN with spin–orbit coupling", "program": "dft", "known_error": "In our tests on 11 semiconductors with no atom heavier than tellurium, r²SCAN's split-off energies were typically 5% under the measured ones (in Carrier and Wei, arXiv:cond-mat/0403409), while its gaps are usually too narrow, and its spin splittings have had only one test against measurement (Sakano et al., arXiv:1205.3005)."}, "notes": ["The bands, and so the gap, were made self-consistent with spin–orbit coupling, with no atom moved.", "The crystal has an inversion, which with time reversal keeps every level twofold, so no band's spins are split.", "Coordinates of k are in the reciprocal axes of the conventional cell.", "The remaining notes are on the crystal's structure and ground state.", "Without spin–orbit coupling, a narrow gap in r²SCAN+rVV10 of a compound of Sb, Te, Hg or Tl can be too wide as well as too narrow."], "values": {"r²SCAN_gap_without_the_coupling_eV": 0.55, "r²SCAN_gap_with_the_coupling_eV": 0.54, "valence_top_at": "near k = (0.66, 0.19, 0.1)", "conduction_bottom_at": "near k = (0.64, 0, −0.38)", "valence_spin_splitting_meV": 0, "valence_spin_splitting_coefficient_α_eV_Å": 0, "conduction_spin_splitting_meV": 0, "conduction_spin_splitting_coefficient_α_eV_Å": 0}, "structure": {"cell": {"a": 14.38, "b": 4.198, "c": 7.338, "beta": 105.79}, "sites": [["Na", "4i", 0.3791, 0, 0.1065], ["Tl", "4i", 0.1495, 0, 0.3296], ["Se", "2a", 0, 0, 0], ["Se", "4i", 0.2199, 0, 0.7273]], "relaxed_in": "r²SCAN+rVV10", "starting_structure": "a calculated one from the Alexandria database"}, "ground_state": {"method": "r²SCAN+rVV10", "program": "dft", "energy_above_hull_meV_per_atom": 72, "magnetic_order": "none"}, "notes_on_the_results": {"notes": ["Without the coupling, neither edge is a threefold level that lies clear of the other bands, so no split-off energy is given.", "The remaining notes are on the crystal's structure and ground state.", "Another structure of this formula, one built by analogy with a form of Na₂Ga₂Se₃, in space group C2/m too but with its atoms arranged differently, lies 23 meV per atom below the crystal."]}, "run_times": {"this_property": ["r²SCAN single point, 2 runs (7 atoms): 14 s (60 k-points) and 19 s (200 k-points) on 4 vCPUs (Intel Xeon).", "r²SCAN single point with band energies (7 atoms, 120 k-points, bands at 181 k-points): 15 s on 16 vCPUs (Intel Xeon).", "r²SCAN single point with band energies, 2 runs (7 atoms, 120 k-points): 12 s (bands at 25 k-points) and 18 s (bands at 59 k-points) on 4 vCPUs (Intel Xeon).", "r²SCAN+SOC single point with band energies (7 atoms, 80 k-points, with a search for the band edges over many further k-points): 11 s on 16 vCPUs (Intel Xeon).", "Together these used 11 vCPU-minutes."]}}